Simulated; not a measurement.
{"formula": "NdNiGa2", "space_group": "Cmmm", "property": "surface energy and work function", "of": {"face": "(1 0 0)", "termination": "NdNiGa2, with NdNiGa2 at 2.09 Å beneath it as cut"}, "method": {"name": "r²SCAN on a slab", "program": "our DFT code", "known_error": "In our r²SCAN tests, work functions were 0.2 eV too low on average and up to 0.7 (37 faces of 16 crystals), and five elements' mean surface energies within 21% of measurement; compounds' are untested."}, "notes": ["The slab has no spin, so any moment that Ni would take up at the face is left out.", "The surface stress is rough: in our test on one face of a metal, it went from 0.8 to 1.9 N/m with the mesh and the thickness.", "The cut breaks 16.6 Nd–Ga (3.17 to 3.23 Å), 11.1 Nd–Ni (3.19 Å), 8.3 Ga–Ga (2.52 to 2.95 Å) and 5.5 Ni–Ga (2.44 Å) bonds per nm², for the two new faces together.", "The slab is bare and stoichiometric. A learned potential (PET-OMat) chose its cut and starting positions, from which r²SCAN relaxed it. A reconstruction may have been missed, and no other thickness was tried.", "The remaining notes are on the crystal's structure and ground state.", "Nd is calculated as trivalent, with its 4f electrons held in the core, so their moment and levels are left out. Its PAW file is pslibrary's, regenerated with an added f projector that was set by agreement with VASP."], "caution": "The crystal's structure or ground state is in some doubt; see the notes after the results.", "structure": {"cell": {"a": 4.175, "b": 17.401, "c": 4.158}, "sites": [["Nd", "4i", 0, 0.358, 0], ["Ni", "4j", 0, 0.0724, 0.5], ["Ga", "2a", 0, 0, 0], ["Ga", "2c", 0.5, 0, 0.5], ["Ga", "4j", 0, 0.2092, 0.5]], "relaxed_in": "r²SCAN", "starting_structure": "a measured one from the Crystallography Open Database", "slab": {"atoms": 40, "thickness_A": 10.4, "surface_cell": {"a": 4.16, "b": 17.4, "gamma": 90.0}}}, "values": {"surface_energy_J_per_m2": 1.44, "work_function_eV": 3.99, "tensile_surface_stress_averaged_over_directions_N_per_m": 1.4, "outer_atoms_move_out_from_slab_middle_A": {"Nd": -0.08, "Ni": -0.17, "Ga": {"least": -0.02, "greatest": 0.1}}}, "ground_state": {"method": "r²SCAN", "program": "our DFT code", "energy_above_hull_meV_per_atom": 0, "magnetic_order_without_4f_moments": "none"}, "notes_on_the_results": {"notes": ["The remaining notes are on the crystal's structure and ground state.", "Learned potentials relaxed some other structures of this formula and put them higher, and DFT didn't calculate them, so one may still be lower."]}, "run_times": {"this_property": ["The learned potential PET-OMat, first guess at the structure, which DFT may not use (8 atoms): 13 s on 4 vCPUs (AMD EPYC).", "The learned potential PET-OMat, screening and relaxations of candidate slabs, 3 runs (at most 112 atoms): from 41 s (1 face) to 4.3 min (14 faces) on 16 vCPUs (AMD EPYC), summing to 5.8 min.", "Our DFT code, r²SCAN relaxation in a fixed cell, 3 runs (cell with vacuum): from 27 s (16 atoms, 81 k-points, 4 steps) to 96 s (32 atoms, 28 k-points, 7 steps) on 16 vCPUs (Intel Xeon), summing to 3.3 min.", "Our DFT code, r²SCAN single point, 6 runs: from 20 s (8 atoms, 1,352 k-points) to 2.3 min (40 atoms, 52 k-points, cell with vacuum) on 16 vCPUs, summing to 6.3 min.", "Together these used 4.1 vCPU-hours.", "These runs were for 3 cuts of its faces together."]}}